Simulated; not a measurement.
{"formula": "CuZnCl4", "space_group": "P-1", "property": "band gap", "method": {"name": "HSE06, without phonons or spin–orbit coupling", "program": "dft", "known_error": "In our tests on 44 magnetic insulators of 3d metals, HSE06 missed the measured gap, mostly an edge of absorption, by 0.7 eV on average, and was usually too wide."}, "notes": ["Whether the gap is direct is judged in the zone of the magnetic cell, which is twice as large as the crystal's primitive cell and folds its bands.", "Excitations within a partly filled d shell can absorb light far below this gap.", "The remaining notes are on the crystal's structure and ground state.", "r²SCAN+rVV10 can choose the wrong magnetic order, or give one to a crystal that really has none."], "values": {"band_gap_eV": 2.95, "gap_type": "indirect", "least_direct_gap_eV": 3.02, "sizes_of_the_largest_moments_within_atomic_spheres_μB": {"Cu": 0.66}}, "structure": {"cell": {"a": 3.631, "b": 6.012, "c": 6.702, "alpha": 112.91, "beta": 106.93, "gamma": 94.13}, "sites": [["Cu", "1a", 0, 0, 0], ["Zn", "1e", 0.5, 0.5, 0], ["Cl", "2i", 0.128, 0.7903, 0.2297], ["Cl", "2i", 0.4302, 0.7104, 0.7617]], "relaxed_in": "r²SCAN+rVV10", "starting_structure": "a calculated one from the Alexandria database"}, "ground_state": {"method": "r²SCAN+rVV10", "program": "dft", "energy_above_hull_meV_per_atom": 22, "band_gap_eV": 1.05, "magnetic_order": "antiferromagnetic"}, "run_times": {"this_property": ["HSE06 single point with band energies (12 atoms, 36 k-points, bands at 10 k-points, spin-polarised): 54 s on 16 vCPUs (Intel Xeon)."]}}